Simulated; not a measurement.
{"formula": "CaBiCuS3", "space_group": "P2_1/m", "property": "refractive index and optical absorption", "method": {"name": "r²SCAN with spin–orbit coupling, by independent particles, with the shift that would give HSE06's gap without the coupling, and without excitons, local fields or phonons", "program": "dft", "known_error": "In our tests it missed 15 measured gaps of compounds of Tl, Pb or Bi by 0.4 eV on average, mostly too low, and eight refractive indices were 4% too high."}, "notes": ["Each transition is smeared by 0.1 eV, which limits how well an onset is placed.", "The remaining notes are on the crystal's structure and ground state.", "r²SCAN puts Cu's and Ag's filled d levels too high, so such a compound's gap is typically 0.6 to 1.1 eV too narrow, and can close.", "With spin–orbit coupling a gap in r²SCAN is usually too narrow, so it needn't be nearer the real one than the gap without."], "caution": "Some of these results are doubtful; see the notes after them.", "values": {"refractive_index_at_long_wavelengths": 2.93, "electronic_permittivity": 8.56, "refractive_index_at_589_nm": 3.42, "refractive_index_at_589_nm_by_polarisation": {"at 10° from a": 3.28, "along b": 3.35, "at 22° from c": 3.63}, "birefringence_at_long_wavelengths": 0.165, "birefringence_at_589_nm": 0.35, "abbe_number": null, "onset_of_direct_absorption_at_1_per_μm_eV": 1.59, "onset_above_band_gap_eV": 0.36, "onset_of_direct_absorption_at_10_per_μm_eV": 2.31, "direct_absorption_at_589_nm_per_μm": 3.7, "efficiency_of_an_ideal_solar_cell_0.5_μm_thick_by_direct_absorption_percent": 23.6}, "structure": {"cell": {"a": 8.256, "b": 3.881, "c": 8.512, "beta": 101.06}, "sites": [["Ca", "2e", 0.1717, 0.25, 0.2329], ["Bi", "2e", 0.6644, 0.25, 0.1734], ["Cu", "2e", 0.0818, 0.25, 0.5799], ["S", "2e", 0.099, 0.25, 0.8647], ["S", "2e", 0.5873, 0.25, 0.8367], ["S", "2e", 0.789, 0.25, 0.5041]], "relaxed_in": "r²SCAN", "starting_structure": "a calculated one from the Alexandria database"}, "ground_state": {"method": "r²SCAN", "program": "dft", "energy_above_hull_meV_per_atom": 57, "magnetic_order": "none"}, "notes_on_the_results": {"notes": ["Every transition is moved up by 0.64 eV, which without the coupling would make the least direct gap 1.98 eV, as in HSE06. The coupling narrows r²SCAN's least direct gap by 0.74 eV, to 0.60 eV, which the shift makes 1.24 eV. It narrows r²SCAN's band gap by 0.74 eV, and the same change turns the 1.97 eV in HSE06 into 1.23 eV.", "Direct absorption that is under 1 per μm, but can still matter in a thick piece, begins at the least direct gap of 1.24 eV.", "Some polarisation reaches 1 per μm at 1.55 eV, and at 1.67 eV all of them do, a spread of 0.12 eV. The first polarisation lies at 27° from c and the last along b, 90° apart.", "Up to 8 eV, the mean ε₂, smoothed, has a peak of 12 at 4.7 eV.", "Light of 589 nm lies above the direct gap, so the index there is the real part of a complex one, which we haven't tested and which can change fast with the wavelength. The mean index rises by 0.2805 from 656 to 486 nm, for an Abbe number of 8.7, which doesn't count, since the crystal absorbs at or near those wavelengths.", "Sunlight (AM1.5G) offers 38.3 mA/cm² above the band gap of 1.23 eV, of which a film 500 nm thick on a mirror, with no reflection at its front, absorbs 27.6. With only the radiative loss of a perfect absorber with that gap, a film's efficiency would be 23.6%. That is as uncertain as the absorption near the edge.", "Without the coupling, by the same functional and shift, absorption would reach 1 per μm at 2.40 eV, which is 0.43 eV above its band gap of 1.97 eV; the spread between polarisations would be 0.21 eV; at 589 nm the absorption would be 0.19 per μm and the index 3.09; a film's efficiency would be 12.5%.", "The shift exceeds the unshifted direct gap with the coupling, so the strength of the absorption near the edge is uncertain."]}, "run_times": {"this_property": ["r²SCAN single point (12 atoms, 36 k-points): 13 s on 4 vCPUs (AMD EPYC).", "HSE06 single point with band energies (12 atoms, 72 k-points, bands at 4 k-points): 39 s on 16 vCPUs (AMD EPYC).", "r²SCAN+SOC single point with band energies (12 atoms, 36 k-points, with a search for the band edges over many further k-points): 21 s on 16 vCPUs (AMD EPYC).", "r²SCAN+SOC single point with independent-particle optics (12 atoms, 150 k-points, 1,200-point k-mesh for the optics, 122 empty bands): 49 min on 16 vCPUs (AMD EPYC).", "r²SCAN single point with independent-particle optics (12 atoms, 150 k-points, 1,200-point k-mesh for the optics, 61 empty bands): 1.8 min on 16 vCPUs (AMD EPYC).", "r²SCAN single point with independent-particle optics (12 atoms, 72 k-points, 61 empty bands): 8.0 min on 4 vCPUs (AMD EPYC).", "Together these used 14 vCPU-hours."]}}